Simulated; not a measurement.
{"formula": "CuAu3Zn2", "space_group": "Cmmm", "property": "relaxed structure and formation energy", "method": {"name": "r²SCAN", "program": "dft", "known_error": "On alloys and other crystals with few anions or none in our tests, it missed measured formation enthalpies by 0.05 eV per atom and volumes by 1.5% on average. Its competing phases and elements may have used any of our builds. Put on one zero, their energies agreed within 0.13 meV per atom in nine of ten, but about one magnetic run in fifty ended in another state."}, "notes": ["A learned potential took the relaxation's first steps, and DFT finished it. No distortion of lower symmetry was looked for, except any that an order of spins or orbitals brings, so the crystal may be unstable against one.", "The values with spin–orbit coupling rest on a further run, with no atom moved. All the others leave it out.", "The hull is built from a list of measured and predicted phases of these elements, in the same method. Most of those were relaxed by a learned potential and then loosely by DFT, which in a few left the potential's cell as it was.", "In our tests the cohesive energies of 22 transition metals missed by 0.4 eV per atom on average, and a compound carries its elements' errors in proportion.", "The states at the Fermi level are averaged over about 0.1 eV.", "A label such as Au1 counts that element's sites, in the structure's order.", "The formation energy is relative to fcc Cu, fcc Au and hcp Zn.", "Our list of phases has no other structure of this formula, so none was compared."], "structure": {"cell": {"a": 4.425, "b": 13.269, "c": 6.216}, "sites": [["Cu", "4i", 0, 0.1674, 0], ["Au", "4k", 0, 0, 0.2474], ["Au", "8n", 0, 0.3324, 0.2477], ["Zn", "2b", 0.5, 0, 0], ["Zn", "2c", 0.5, 0, 0.5], ["Zn", "4j", 0, 0.1659, 0.5]], "relaxed_in": "r²SCAN", "before_relaxation": {"source": "a calculated one from the Alexandria database", "space_group": "Cmmm", "cell": {"a": 4.363, "b": 13.093, "c": 6.657}, "sites": [["Cu", "4i", 0, 0.1678, 0], ["Au", "4k", 0, 0, 0.2464], ["Au", "8n", 0, 0.3323, 0.2475], ["Zn", "2b", 0.5, 0, 0], ["Zn", "2c", 0.5, 0, 0.5], ["Zn", "4j", 0, 0.1656, 0.5]]}}, "values": {"formation_energy_eV_per_atom": -0.173, "energy_above_hull_meV_per_atom": 6, "cohesive_energy_eV_per_atom": 3.02, "band_gap_eV": 0.0, "states_at_fermi_level_per_eV_per_atom": 0.26, "unenhanced_sommerfeld_coefficient_mJ_per_K2_per_mol_of_atoms": 0.61, "density_g_per_cm3": 14.29, "volume_Å3_per_atom": 15.21, "magnetic_order": "none", "formation_energy_with_spin_orbit_eV_per_atom": -0.18, "band_gap_with_spin_orbit_eV": 0.0, "states_at_fermi_level_with_spin_orbit_per_eV_per_atom": 0.26, "dimensions_of_bonding": 3, "is_polar": false, "nearest_neighbours_Å": {"Cu–Au": 2.68, "Au–Zn": 2.69}, "neighbours": {"Cu": "8 Au (2 at 2.68 and 6 at 2.70 Å), 4 Zn (2 at 3.11 and 2 at 3.14 Å) and 2 Cu at 3.11 Å", "Au1": "6 Zn (2 at 2.69, 2 at 2.70 and 2 at 2.71 Å), 2 Cu at 2.70 Å and 6 Au (1 at 3.08 and 5 at 3.14 Å)", "Au2": "3 Cu (1 at 2.68 and 2 at 2.70 Å), 5 Zn (1 at 2.70, 3 at 2.71 and 1 at 2.72 Å) and 6 Au (1 at 3.08, 2 at 3.11 and 3 at 3.14 Å)", "Zn1": "8 Au (4 at 2.69 and 4 at 2.70 Å), 2 Zn at 3.11 Å and 4 Cu at 3.14 Å", "Zn2": "8 Au (4 at 2.71 and 4 at 2.72 Å) and 6 Zn (2 at 3.11 and 4 at 3.12 Å)", "Zn3": "8 Au (2 at 2.70 and 6 at 2.71 Å), 2 Cu at 3.11 Å and 4 Zn (2 at 3.12 and 2 at 3.14 Å)"}, "lowest_mixture_of_other_formulas": [{"formula": "CuAu2Zn", "space_group": "Fm-3m", "share_of_atoms": 0.667, "formation_energy_eV_per_atom": -0.153, "structure_is_from": "the Materials Project"}, {"formula": "AuZn", "space_group": "P2_13", "share_of_atoms": 0.333, "formation_energy_eV_per_atom": -0.232, "structure_is_by_analogy": true}], "energy_above_that_mixture_meV_per_atom": 6}, "notes_on_the_results": {"notes": ["The AuZn in the mixture lies 10 meV per atom below a measured form, which is in space group Pm-3m (COD 1510322).", "No lower state came from starting with parallel spins."]}, "run_times": {"relaxation_and_ground_state": ["The learned potential PET-MAD, first guess at the structure, which DFT may not use (12 atoms): 18 s on 4 vCPUs (AMD EPYC).", "r²SCAN single point, 5 runs (12 atoms): from 14 s (48 k-points, spin-polarised) to 34 s (480 k-points) on 4 vCPUs (AMD EPYC), summing to 1.8 min.", "r²SCAN relaxation, 2 runs (12 atoms): 14 s (192 k-points, 8 steps) and 31 s (480 k-points, 7 steps) on 16 vCPUs.", "r²SCAN single point with band energies (12 atoms, 270 k-points, bands at 204 k-points): 16 s on 16 vCPUs (AMD EPYC).", "r²SCAN single point with density of states (12 atoms, 135 k-points, 1,080-point k-mesh for the density of states): 14 s on 16 vCPUs (AMD EPYC).", "r²SCAN+SOC single point with density of states (12 atoms, 135 k-points, 1,080-point k-mesh for the density of states): 34 s on 16 vCPUs (AMD EPYC).", "Together these used 38 vCPU-minutes."]}}